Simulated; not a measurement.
{"formula": "C11H8Cl2N2OS", "space_group": "P-1", "property": "band gap under pressure", "method": {"name": "r²SCAN+rVV10, from cells of slightly less and more volume with the shape and atoms relaxed, at 0 K", "program": "dft", "known_error": "In our tests of r²SCAN on nine mostly stiff crystals without moments, the gap's dE/d ln V was on average 1.0 eV from the measured one and its dE/dP 7 meV per GPa, though a soft crystal's error per GPa can be many times that."}, "notes": ["Its molecules, chains or layers are only weakly bound to one another, so the modulus, and any slope per GPa, is rough.", "The remaining notes are on the crystal's structure and ground state.", "In a crystal of molecules, the gap in r²SCAN+rVV10 was typically 35 to 45% narrower than by G₀W₀ in our tests."], "values": {"gap_slope_with_pressure_meV_per_GPa": -132, "gap_slope_with_log_volume_eV": 1.35, "least_direct_gap_slope_with_log_volume_eV": 1.37, "hydrostatic_bulk_modulus_GPa": 10.2}, "structure": {"cell": {"a": 5.311, "b": 10.26, "c": 10.568, "alpha": 86.21, "beta": 85.92, "gamma": 87.33}, "sites": [["C", "2i", 0.0123, 0.1907, 0.1057], ["C", "2i", 0.0683, 0.0494, 0.761], ["C", "2i", 0.1028, 0.1808, 0.6941], ["C", "2i", 0.1201, 0.0314, 0.2689], ["C", "2i", 0.1219, 0.7243, 0.2828], ["C", "2i", 0.1668, 0.15, 0.2026], ["C", "2i", 0.1861, 0.8828, 0.9236], ["C", "2i", 0.2219, 0.0026, 0.8572], ["C", "2i", 0.2895, 0.5124, 0.3559], ["C", "2i", 0.3454, 0.6344, 0.675], ["C", "2i", 0.4885, 0.3305, 0.4236], ["H", "2i", 0.0397, 0.3991, 0.572], ["H", "2i", 0.1337, 0.1728, 0.5912], ["H", "2i", 0.1692, 0.6833, 0.7048], ["H", "2i", 0.2704, 0.2244, 0.7254], ["H", "2i", 0.3177, 0.2093, 0.2267], ["H", "2i", 0.3035, 0.8476, 0.9994], ["H", "2i", 0.3732, 0.0628, 0.88], ["H", "2i", 0.4892, 0.755, 0.512], ["O", "2i", 0.3011, 0.7449, 0.2059], ["N", "2i", 0.1057, 0.6105, 0.3568], ["N", "2i", 0.2802, 0.4128, 0.4409], ["S", "2i", 0.4493, 0.4908, 0.7518], ["Cl", "2i", 0.0694, 0.3394, 0.0232], ["Cl", "2i", 0.3026, 0.9853, 0.396]], "relaxed_in": "r²SCAN+rVV10", "starting_structure": "a measured one from the Crystallography Open Database"}, "ground_state": {"method": "r²SCAN+rVV10", "program": "dft", "energy_above_hull_meV_per_atom": 299, "band_gap_eV": 3.67, "magnetic_order": "none"}, "notes_on_the_results": {"notes": ["With 2% less and more volume (steps of 0.02 in ln V), and the shape and atoms relaxed, the pressure changes by +0.22 and −0.19 GPa, which is a bulk modulus of 10.2 GPa. Each 1% of volume changes a by 0.12%, b by 0.52% and c by 0.39%, and the angles too.", "The r²SCAN+rVV10 gap changes by −28 meV when squeezed and by +26 meV when stretched, so dE/d ln V is 1.35 eV and dE/dP is −131.8 meV per GPa.", "The least direct gap changes by −28 meV when squeezed and by +27 meV when stretched, so its dE/d ln V is 1.37 eV and its dE/dP is −134.0 meV per GPa."]}, "run_times": {"this_property": ["r²SCAN+rVV10 relaxation in a fixed cell, 11 runs (50 atoms, 72 k-points): from 26 s (6 steps) to 3.0 min (10 steps) on 16 vCPUs, summing to 16 min.", "r²SCAN+rVV10 single point with band energies, 3 runs (50 atoms, 20 k-points): from 5 s to 12 s (both of those: bands at 20 k-points) on 16 vCPUs, summing to 23 s.", "Together these used 4.3 vCPU-hours."]}}